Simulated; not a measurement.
{"formula": "Hf2ON2", "space_group": "P1", "property": "band gap", "method": {"name": "HSE06, without phonons or spin–orbit coupling, but for the values that name the coupling", "program": "dft", "known_error": "In our tests on 150 semiconductors to which it gave 1 to 4 eV, HSE06 missed the measured gap by 0.3 eV on average, and was up to about 1 eV too narrow in ionic ones."}, "notes": ["HSE06's band edges were sought on its k-mesh, at points where the ground state's bands lie at or near their edges, and where its own levels pointed to a narrower gap. So a place that symmetry doesn't fix is usually taken from those bands, and is only rough.", "The change that spin–orbit coupling makes to the gap is from HSE06 made self-consistent with it.", "Coordinates of k are in the reciprocal axes of the conventional cell."], "structure": {"cell": {"a": 8.7, "b": 8.702, "c": 8.703, "alpha": 109.52, "beta": 109.36, "gamma": 109.45}, "sites": [["Hf", "1a", 0, 0, 0], ["Hf", "1a", 0.0058, 0.5064, 0.5041], ["Hf", "1a", 0.0449, 0.2821, 0.8274], ["Hf", "1a", 0.2334, 0.2582, 0.548], ["Hf", "1a", 0.2487, 0.0335, 0.7781], ["Hf", "1a", 0.2544, 0.5417, 0.3023], ["Hf", "1a", 0.2888, 0.8242, 0.0372], ["Hf", "1a", 0.4664, 0.7825, 0.75], ["Hf", "1a", 0.5027, 0.0713, 0.5673], ["Hf", "1a", 0.5104, 0.5772, 0.0725], ["Hf", "1a", 0.548, 0.2901, 0.3308], ["Hf", "1a", 0.7249, 0.7592, 0.5415], ["Hf", "1a", 0.7411, 0.0271, 0.2806], ["Hf", "1a", 0.7587, 0.5492, 0.7838], ["Hf", "1a", 0.8023, 0.3247, 0.0518], ["Hf", "1a", 0.9779, 0.7901, 0.2601], ["O", "1a", 0.2495, 0.574, 0.0541], ["O", "1a", 0.2942, 0.0889, 0.0642], ["O", "1a", 0.4768, 0.4861, 0.2705], ["O", "1a", 0.5314, 0.0781, 0.835], ["O", "1a", 0.7075, 0.519, 0.0121], ["O", "1a", 0.7924, 0.2987, 0.7786], ["O", "1a", 0.9785, 0.274, 0.5646], ["O", "1a", 0.9993, 0.0576, 0.2611], ["N", "1a", 0.0199, 0.2672, 0.063], ["N", "1a", 0.0278, 0.5835, 0.2998], ["N", "1a", 0.0315, 0.7666, 0.0316], ["N", "1a", 0.2119, 0.771, 0.7583], ["N", "1a", 0.2237, 0.9921, 0.5167], ["N", "1a", 0.2646, 0.5023, 0.5278], ["N", "1a", 0.3023, 0.3138, 0.8255], ["N", "1a", 0.4875, 0.3141, 0.5552], ["N", "1a", 0.4949, 0.8102, 0.516], ["N", "1a", 0.5171, 0.0283, 0.322], ["N", "1a", 0.5284, 0.7952, 0.0162], ["N", "1a", 0.7245, 0.7801, 0.8078], ["N", "1a", 0.7455, 0.2608, 0.241], ["N", "1a", 0.769, 0.8071, 0.3315], ["N", "1a", 0.7986, 0.5495, 0.5601], ["N", "1a", 0.9865, 0.0056, 0.7465]], "relaxed_in": "r²SCAN", "starting_structure": "a calculated one from the Materials Project"}, "values": {"band_gap_eV": 3.1, "gap_type": "indirect", "valence_top_at": "near k = (−0.34, 0.4, 0.46)", "conduction_bottom_at": "Γ", "least_direct_gap_eV": 3.26, "least_direct_gap_at": "Γ", "band_gap_with_spin_orbit_eV": 3.09, "least_direct_gap_with_spin_orbit_eV": 3.26}, "ground_state": {"method": "r²SCAN", "program": "dft", "energy_above_hull_meV_per_atom": 0, "band_gap_eV": 2.38, "band_gap_with_spin_orbit_eV": 2.36, "magnetic_order": "none"}, "run_times": {"this_property": ["HSE06 single point with band energies (40 atoms, 3×3×3 k-mesh, bands at 8 k-points): 2.3 min on 32 vCPUs (AMD EPYC).", "HSE06 single point with band energies (40 atoms, 8 k-points, bands at 1 k-point): 62 s on 16 vCPUs (AMD EPYC).", "HSE06+SOC single point with band energies (40 atoms, 8 k-points, bands at 1 k-point): 6.3 min on 32 vCPUs (AMD EPYC).", "Together these used 4.8 vCPU-hours."]}}